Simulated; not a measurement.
{"formula": "TiMnCoRh", "space_group": "F-43m", "property": "relaxed structure and formation energy", "method": {"name": "r²SCAN", "program": "dft", "known_error": "On magnetic metals in our tests, it missed measured formation enthalpies by 0.08 eV per atom and volumes by 2% on average. Its competing phases and elements may have used any of our builds. Put on one zero, their energies agreed within 0.13 meV per atom in nine of ten, but about one magnetic run in fifty ended in another state."}, "notes": ["A learned potential took the relaxation's first steps, and DFT finished it. No distortion of lower symmetry was looked for, except any that an order of spins or orbitals brings, so the crystal may be unstable against one.", "The hull is built from a list of measured and predicted phases of these elements, in the same method. Most of those were relaxed by a learned potential and then loosely by DFT, which in a few left the potential's cell as it was.", "In our tests the cohesive energies of 22 transition metals missed by 0.4 eV per atom on average, and a compound carries its elements' errors in proportion.", "The states at the Fermi level are averaged over about 0.1 eV.", "Our list of phases has no other structure of this formula, so none was compared.", "r²SCAN puts the magnetic metals Cr, Fe and Co too low in energy beside many of their compounds, so one that has been made can seem unstable, most of all where that element is among its competing phases. In our tests, the formation energies of CoSb, Co₂P, Zr₂Co, HfCo₂, FeGe, FeSi and Cr₃Si lay about 0.1 to 0.2 eV per atom above measured ones, but those of Pt's alloys with Cr or Fe (CrPt₃, FePt, FePt₃ and Fe₃Pt) lay about as far below.", "r²SCAN can give a metal moments that are too large, or that the real one lacks, and can choose the wrong order."], "structure": {"cell": {"a": 6.01}, "sites": [["Ti", "4a", 0, 0, 0], ["Mn", "4b", 0.5, 0.5, 0.5], ["Co", "4c", 0.25, 0.25, 0.25], ["Rh", "4d", 0.75, 0.75, 0.75]], "relaxed_in": "r²SCAN", "before_relaxation": {"source": "a calculated one from the Alexandria database", "space_group": "F-43m", "cell": {"a": 6.014}, "sites": [["Ti", "4a", 0, 0, 0], ["Mn", "4b", 0.5, 0.5, 0.5], ["Co", "4c", 0.25, 0.25, 0.25], ["Rh", "4d", 0.75, 0.75, 0.75]]}}, "values": {"formation_energy_eV_per_atom": -0.537, "energy_above_hull_meV_per_atom": 30, "cohesive_energy_eV_per_atom": 5.06, "band_gap_eV": 0.0, "states_at_fermi_level_per_eV_per_atom": 0.39, "unenhanced_sommerfeld_coefficient_mJ_per_K2_per_mol_of_atoms": 0.93, "density_g_per_cm3": 8.1, "volume_Å3_per_atom": 13.57, "magnetic_order": "ferromagnetic", "kind_of_order_is_decided_in_this_method": true, "net_moment_μB_per_formula_unit": 5.0, "dimensions_of_bonding": 3, "is_polar": false, "nearest_neighbours_Å": {"Mn–Co": 2.6, "Ti–Rh": 2.6}, "neighbours": {"Ti": "4 Rh at 2.60 Å, 4 Co at 2.60 Å and 6 Mn at 3.00 Å", "Mn": "4 Co at 2.60 Å, 4 Rh at 2.60 Å and 6 Ti at 3.00 Å", "Co": "4 Mn at 2.60 Å, 4 Ti at 2.60 Å and 6 Rh at 3.00 Å", "Rh": "4 Ti at 2.60 Å, 4 Mn at 2.60 Å and 6 Co at 3.00 Å"}, "lowest_mixture_of_other_formulas": [{"formula": "TiMnCo2", "space_group": "Fm-3m", "share_of_atoms": 0.5, "formation_energy_eV_per_atom": -0.378, "structure_is_from": "the Materials Project"}, {"formula": "TiMnRh2", "space_group": "Fm-3m", "share_of_atoms": 0.5, "formation_energy_eV_per_atom": -0.756, "structure_is_from": "the Materials Project"}], "energy_above_that_mixture_meV_per_atom": 30}, "notes_on_the_results": {"notes": ["The formation energy is relative to ω-Ti (lower in r²SCAN than its usual form), antiferromagnetic δ-Mn (lower in r²SCAN than its usual form), ferromagnetic fcc Co (lower in r²SCAN than its usual form) and fcc Rh."]}, "run_times": {"relaxation_and_ground_state": ["The learned potential PET-OMat, first guess at the structure, which DFT may not use (4 atoms): 11 s on 4 vCPUs (AMD EPYC).", "r²SCAN single point (4 atoms, 6×6×6 k-mesh, spin-polarised): 12 s on 4 vCPUs (AMD EPYC).", "r²SCAN relaxation (4 atoms, 9×9×9 k-mesh, spin-polarised, 4 steps): 14 s on 4 vCPUs (AMD EPYC).", "r²SCAN relaxation, 3 runs (spin-polarised): from 12 s (4 atoms, 16×16×16 k-mesh, 4 steps) to 33 s (16 atoms, 180 k-points, 6 steps) on 16 vCPUs (AMD EPYC), summing to 57 s.", "r²SCAN single point, 9 runs (spin-polarised): from 6 s (4 atoms, 9×9×9 k-mesh, light settings) to 52 s (16 atoms, 256 k-points, light settings) on 4 vCPUs (AMD EPYC), summing to 2.9 min.", "r²SCAN single point, 4 runs (16 atoms, spin-polarised): from 15 s (256 k-points, light settings) to 39 s (400 k-points) on 16 vCPUs (AMD EPYC), summing to 88 s.", "r²SCAN single point with band energies (4 atoms, 16×16×16 k-mesh, bands at 145 k-points, spin-polarised): 27 s on 4 vCPUs (AMD EPYC).", "Together these used 55 vCPU-minutes."]}}